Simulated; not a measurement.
{"material": "amorphous Ge₁₆S₅₀Te₃₄", "nominal_atomic_percent": {"Ge": 16.0, "S": 50.0, "Te": 34.0}, "how_its_cells_were_made": "A learned potential (a NEP) cooled 6 melts of about 100 atoms (starting temperature 1200 K) at 0.7 K/ps, under 0.3 GPa, and another, PET-MAD, annealed them. VASP, in r²SCAN+rVV10 without spin, then relaxed each glass's atoms and volume at 0 K. The melts were cooled under a load, which was chosen to bring six trial glasses near their measured densities. So fast a quench leaves more disorder than a real glass has, and the composition may really crystallise or unmix.", "cell": "Number 4 of 6. One cell's values scatter about the glass's.", "atoms_in_the_cell": {"Ge": 16, "S": 50, "Te": 34}, "structure": {"method": "A learned potential's quench, last relaxed in r²SCAN+rVV10 by our DFT code.", "cubic_cell_side_angstrom": 14.45, "positions_angstrom": {"Ge": [[1.39, 2.52, 9.77], [1.76, 13.84, 10.85], [4.95, 13.33, 6.61], [9.21, 7.08, 6.37], [5.7, 2.3, 5.61], [6.92, 5.35, 4.62], [8.1, 10.84, 2.67], [4.71, 3.81, 2.61], [1.55, 2.82, 2.07], [4.18, 0.9, 0.97], [1.92, 9.05, 7.15], [11.53, 5.48, 7.35], [6.55, 1.14, 8.73], [13.86, 3.79, 8.08], [1.35, 1.89, 13.16], [1.83, 11.95, 7.77]], "S": [[9.35, 5.07, 7.45], [2.56, 0.83, 2.49], [0.55, 10.71, 6.44], [1.16, 12.15, 0.81], [12.74, 3.99, 6.18], [9.74, 4.06, 1.5], [0.65, 7.47, 8.08], [5.19, 2.62, 7.75], [5.87, 5.79, 6.54], [5.85, 5.71, 2.69], [3.9, 5.95, 12.42], [8.03, 8.6, 7.37], [7.82, 13.09, 2.58], [5.04, 13.29, 0.64], [3.93, 3.27, 4.65], [5.6, 11.3, 5.96], [6.15, 9.7, 2.91], [0.46, 12.76, 9.36], [6.67, 1.52, 10.88], [1.28, 3.61, 11.71], [2.99, 4.33, 1.31], [1.63, 4.05, 8.16], [2.95, 0.97, 9.81], [9.43, 12.7, 9.35], [0.53, 3.52, 3.91], [8.67, 6.67, 4.24], [5.74, 13.48, 8.67], [9.67, 12.26, 7.37], [5.89, 2.17, 1.66], [0.2, 0.2, 12.23], [2.73, 13.58, 6.49], [7.08, 13.57, 0.74], [8.5, 1.19, 7.57], [3.0, 8.14, 5.48], [9.41, 10.61, 4.43], [5.95, 0.16, 5.07], [13.82, 1.8, 9.1], [11.36, 9.38, 1.83], [11.59, 11.55, 7.14], [3.13, 10.32, 8.58], [0.08, 2.49, 0.43], [3.53, 1.53, 13.38], [12.04, 0.01, 4.7], [7.56, 3.21, 4.8], [3.18, 12.55, 11.93], [11.4, 7.56, 6.54], [12.64, 5.26, 9.27], [9.93, 14.44, 12.1], [6.48, 10.35, 14.0], [12.38, 11.69, 13.13]], "Te": [[1.7, 5.65, 4.67], [7.49, 10.16, 10.09], [12.64, 5.07, 13.18], [5.42, 3.66, 11.26], [6.68, 11.8, 12.09], [11.15, 14.4, 10.04], [10.1, 7.03, 10.47], [10.07, 12.15, 13.38], [12.75, 13.68, 6.87], [5.07, 8.28, 13.33], [10.35, 9.72, 10.31], [9.98, 2.32, 9.04], [5.63, 8.18, 6.48], [0.58, 9.46, 2.48], [11.44, 11.39, 3.13], [13.26, 13.01, 1.0], [11.8, 3.83, 2.82], [7.59, 4.72, 12.61], [4.58, 11.25, 3.74], [1.32, 7.06, 13.7], [13.11, 5.94, 1.68], [1.45, 11.19, 13.05], [7.22, 7.35, 11.75], [10.34, 6.61, 13.2], [1.01, 7.18, 10.49], [11.58, 2.62, 12.53], [13.98, 7.31, 4.08], [13.64, 9.34, 10.95], [9.19, 9.63, 0.58], [2.82, 8.39, 1.34], [9.74, 2.1, 0.16], [3.83, 6.63, 10.15], [13.65, 8.92, 13.74], [14.13, 14.41, 3.45]]}}, "density": {"method": "The volume that VASP's r²SCAN+rVV10 gave after the learned potential's quench.", "known_error": "It was about 4% under the measured density in 32 chalcogenide glasses and films.", "g_per_cm3": 3.91}, "thermal_conductivity": {"method": "Calculated by the harmonic theory of Allen and Feldman, in r²SCAN+rVV10 without spin, by our plane-wave PAW DFT code. That relaxed the cell's atoms again at its volume, to 0.003 eV/Å, and found its force constants by perturbation theory, at 300 eV and Γ. They were interpolated to 4×4×4 wavevectors, with the long-ranged forces of the Born charges. A mode's diffusivity sums its couplings to the others by the heat flux, and we gave that sum's delta function a Gaussian's standard deviation of 0.46 meV, which is four spacings of the lower half of the modes. The modes have Bose–Einstein statistics, and the structure is frozen at every temperature. Anharmonicity, the long free paths of sound waves, any electrons' heat and a film's interfaces are left out.", "known_error": "It usually reads low, and it failed its check on changes. For about 35 chalcogenide glasses and films at room temperature, it gave a median of about 0.75 of the measured value, and 0.6 to 1.15 for eight in ten. Most bulk selenides read about 0.7, as did Ge₂Sb₂Te₅, the best-measured film, while one laboratory's films and two Te-rich glasses mostly read high. It followed the changes among bulk Ge–Ga–Se glasses, but among like tellurides it did worse than assuming none. Other temperatures are unchecked, and many such glasses soften or crystallise below 600 K.", "at_300_k_w_per_m_k": 0.165, "along_x_y_and_z_at_300_k_w_per_m_k": [0.169, 0.157, 0.17], "by_temperature_w_per_m_k": {"100 K": 0.141, "150 K": 0.153, "200 K": 0.16, "250 K": 0.163, "300 K": 0.165, "400 K": 0.168, "500 K": 0.169, "600 K": 0.169}}, "dielectric_response": {"method": "Perturbation theory in r²SCAN+rVV10 by our DFT code, on one shifted k-point, with the ions' part from the harmonic modes at Γ. One soft mode can dominate that part in a cell.", "known_error": "These weren't checked against measurements, and defect levels in a quenched cell's gap can inflate them. In 99 chalcogenide cells the electronic constant was a median 6% above that of a method in VASP, and the static one 9%. In this cell, the program warned that the k-points may be too few for this response.", "electronic_dielectric_constant": 8.94, "static_dielectric_constant": 16.7, "mean_born_charges_e": {"Ge": 2.81, "S": -1.38, "Te": 0.71}}, "run_times": ["r²SCAN+rVV10 relaxation, perturbation theory with a field and Allen–Feldman sums in our DFT code (100 atoms): 737 s on 16 vCPUs (AMD EPYC)."]}